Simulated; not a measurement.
{"formula": "Li2FeSiO4", "space_group": "Pmn2_1", "property": "surface energy and band edges", "of": {"face": "(0 1 0)", "termination": "2 Li, with 2 O at 0.09 Å beneath it as cut"}, "method": {"name": "r²SCAN+U (U = 2.5 eV on Fe) on a slab, with HSE06 for the band edges that are marked so", "program": "dft", "known_error": "Magnets with a gap are untested, and on ten faces of other crystals ionisation energies were on average 0.8 eV too low in r²SCAN and 0.4 eV off in HSE06, and up to 1.7 and 1.1 too low. No slab in those tests had a U."}, "notes": ["The slab was started in the crystal's magnetic order, and no other was tried at the face.", "The moments are sizes, for each element's outermost atoms, however deep those lie. Each is within a sphere whose radius is about 0.4 of its atom's shortest bond, so a change in that bond at the face changes the value by that alone.", "The cut breaks 12.9 Li–O (1.96 Å) bonds per nm², for the two new faces together.", "In the slab's middle, the orbitals that have a U started from the crystal's own filling. Near its faces they went on from a thinner slab's, which had started from that too. The free atoms were slightly shaken. The outer ions' other fillings weren't searched, and one may lie lower.", "The slab is bare and stoichiometric. A learned potential (PET-OMat) chose its cut and starting positions, from which r²SCAN+U relaxed it, with its middle held. A reconstruction may have been missed.", "The remaining notes are on the crystal's structure and ground state.", "In our tests on oxides, the gap in r²SCAN with a U missed measured ones by 0.5 eV on average, and was about as often too wide as too narrow.", "r²SCAN+U can choose the wrong magnetic order, or give one to a crystal that really has none."], "caution": "Some of these results are doubtful; see the notes after them.", "values": {"surface_energy_J_per_m2": 0.54, "ionisation_energy_eV": 4.36, "electron_affinity_eV": 1.28, "ionisation_energy_hse06_eV": 4.61, "electron_affinity_hse06_eV": 0.89, "gap_at_face_eV": 3.08, "tensile_surface_stress_averaged_over_directions_N_per_m": -0.2, "outer_atoms_move_out_from_slab_middle_A": {"Li": -0.17}, "moment_within_spheres_of_topmost_atoms_μB": {"Fe": 3.3}, "their_moment_within_spheres_in_the_crystal_μB": {"Fe": 3.34}}, "structure": {"cell": {"a": 6.282, "b": 5.305, "c": 4.926}, "sites": [["Li", "4b", 0.25, 0.1689, 0], ["Fe", "2a", 0, 0.3211, 0.493], ["Si", "2a", 0, 0.6695, 0.0091], ["O", "2a", 0, 0.3737, 0.9115], ["O", "2a", 0, 0.6795, 0.3406], ["O", "4b", 0.2136, 0.8144, 0.898]], "relaxed_in": "r²SCAN+U (U = 2.5 eV on Fe)", "starting_structure": "a measured one from the Crystallography Open Database", "slab": {"atoms": 96, "thickness_A": 15.9, "surface_cell": {"a": 7.98, "b": 7.98, "gamma": 76.2}}}, "ground_state": {"method": "r²SCAN+U", "program": "dft", "energy_above_hull_meV_per_atom": 0, "magnetic_order": "antiferromagnetic"}, "notes_on_the_results": {"notes": ["Those differ slightly, which adds to the error of any difference between the runs, and can by itself fail a check.", "In HSE06 the crystal and the slab may have their open shells in different states, so its band edges are less sure.", "The remaining notes are on the crystal's structure and ground state.", "The lowest calculated mixture of competing phases rests on the fitted energy of Fe, with which that metal's compounds are usually off by 0.1 eV for each of its atoms, and seldom by over 0.3. Alloys and other metal-rich compounds of Fe are left out in r²SCAN+U, and one of them might lower the mixture."]}, "run_times": {"this_property": ["The learned potential PET-OMat, first guess at the structure, which DFT may not use (32 atoms): 11 s on 4 vCPUs (AMD EPYC).", "The learned potential PET-OMat, screening and relaxations of candidate slabs, 5 runs: from 8 s (at most 96 atoms) to 8.6 min (at most 200 atoms, 6 faces) on 16 vCPUs, summing to 20 min.", "r²SCAN+U relaxation in a fixed cell, 7 runs (spin-polarised): from 40 s (32 atoms, 54 k-points, 5 steps) to 17 min (256 atoms, 4 k-points, cell with vacuum, 6 steps) on 16 vCPUs (AMD EPYC), summing to 28 min.", "r²SCAN+U single point, 12 runs (spin-polarised): from 12 s (32 atoms, 45 k-points) to 7.6 min (256 atoms, 6 k-points, cell with vacuum) on 16 vCPUs (AMD EPYC), summing to 24 min.", "r²SCAN+U single point with band energies, 4 runs (spin-polarised): from 14 s (32 atoms, 36 k-points, bands at 1 k-point) to 19 min (256 atoms, 6 k-points, bands at 14 k-points, cell with vacuum) on 16 vCPUs (AMD EPYC), summing to 29 min.", "r²SCAN+U single point with band energies (32 atoms, 16 k-points, bands at 1 k-point, spin-polarised): 21 s on 4 vCPUs (AMD EPYC).", "HSE06 single point (32 atoms, 16 k-points, spin-polarised): 32 s on 16 vCPUs (AMD EPYC).", "HSE06 single point (64 atoms, 4 k-points, spin-polarised, cell with vacuum): 39 min on 16 vCPUs (AMD EPYC).", "HSE06 single point, 2 runs (spin-polarised, cell with vacuum): 1.9 h (96 atoms, 4 k-points) and 4.1 h (160 atoms, 2 k-points) on 32 vCPUs.", "r²SCAN+U relaxation in a fixed cell (96 atoms, 4 k-points, spin-polarised, cell with vacuum, 6 steps): 27 min on 16 vCPUs (AMD EPYC).", "r²SCAN+U relaxation in a fixed cell (160 atoms, 4 k-points, spin-polarised, cell with vacuum, 5 steps): 42 min on 32 vCPUs (AMD EPYC).", "Together these used 262 vCPU-hours.", "These runs were for 3 cuts of its faces together."]}}